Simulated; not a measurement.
{"formula": "AgBi2RuO8", "space_group": "Cmmm", "property": "relaxed structure and formation energy", "method": {"name": "r²SCAN", "program": "dft", "known_error": "On oxides and halides in our tests, it missed measured formation enthalpies by 0.07 eV per atom and volumes by 1% on average. Its competing phases and elements may have used any of our builds. Put on one zero, their energies agreed within 0.13 meV per atom in nine of ten, but about one magnetic run in fifty ended in another state."}, "notes": ["A learned potential took the relaxation's first steps, and DFT finished it. No distortion of lower symmetry was looked for, except any that an order of spins or orbitals brings, so the crystal may be unstable against one.", "The values with spin–orbit coupling rest on a further run, with no atom moved and the spins started along c. All the others leave it out. In our tests on four compounds of Pb, formation energies lay 0.12 eV per atom below measured enthalpies on average without the coupling, and 0.03 below with it.", "The hull is built from a list of measured and predicted phases of these elements, in the same method. Most of those were relaxed by a learned potential and then loosely by DFT, which in a few left the potential's cell as it was.", "In our tests the cohesive energies of 22 transition metals missed by 0.4 eV per atom on average, and a compound carries its elements' errors in proportion.", "Without spin–orbit coupling, which lowers free atoms of Tl, Pb, Bi and Po, the cohesive energy is too high.", "The states at the Fermi level are averaged over about 0.1 eV.", "A label such as O1 counts that element's sites, in the structure's order.", "The formation energy is relative to fcc Ag, rhombohedral Bi, hcp Ru and O₂ molecules.", "Our list of phases has no other structure of this formula, so none was compared.", "Without a U, r²SCAN can turn an insulating oxide or halide with moments into a metal.", "The magnetic orders were compared without spin–orbit coupling, which is strong on Ru, and can change which is lowest.", "r²SCAN can give a metal moments that are too large, or that the real one lacks, and can choose the wrong order."], "values": {"formation_energy_eV_per_atom": -0.824, "energy_above_hull_meV_per_atom": 80, "cohesive_energy_eV_per_atom": 3.86, "band_gap_eV": 0.0, "states_at_fermi_level_per_eV_per_atom": 0.15, "unenhanced_sommerfeld_coefficient_mJ_per_K2_per_mol_of_atoms": 0.36, "density_g_per_cm3": 8.01, "volume_Å3_per_atom": 13.04, "magnetic_order": "antiferromagnetic", "kind_of_order_is_decided_in_this_method": true, "net_moment_μB_per_formula_unit": 0.0, "formation_energy_with_spin_orbit_eV_per_atom": -0.745, "band_gap_with_spin_orbit_eV": 0.0, "states_at_fermi_level_with_spin_orbit_per_eV_per_atom": 0.15, "dimensions_of_bonding": 3, "is_polar": false, "nearest_neighbours_Å": {"Ru–O": 1.94, "Ag–O": 2.04, "Bi–O": 2.14}, "neighbours": {"Ag": "6 O (2 at 2.04 and 4 at 2.32 Å, the nearest two 180° apart)", "Bi": "6 O (2 at 2.14, 2 at 2.18 and 2 at 2.21 Å) [BiO₆ octahedron, angles 74 to 103°]", "Ru": "6 O (4 at 1.94 and 2 at 1.96 Å) [RuO₆ octahedron, angles 80 to 100°]", "O1": "1 Ag at 2.04 Å and 2 Bi at 2.18 Å", "O2": "1 Ru at 1.96 Å and 2 Bi at 2.21 Å", "O3": "1 Ru at 1.94 Å, 1 Bi at 2.14 Å and 1 Ag at 2.32 Å"}, "shortest_distances_of_other_pairs_Å": {"Bi–Bi": 3.4, "Ag–Ru": 3.44, "Bi–Ru": 3.77, "Ag–Bi": 3.78}, "lowest_mixture_of_other_formulas": [{"formula": "Bi2RuO6", "space_group": "C2/m", "share_of_atoms": 0.75, "formation_energy_eV_per_atom": -1.168, "structure_is_by_analogy": true}, {"formula": "AgO", "space_group": "P2_1/c", "share_of_atoms": 0.167, "formation_energy_eV_per_atom": -0.156, "structure_is_from": "the Materials Project"}, {"formula": "O2", "space_group": "C2/m", "share_of_atoms": 0.083, "formation_energy_eV_per_atom": -0.028, "structure_is_from": "the Materials Project"}], "energy_above_that_mixture_meV_per_atom": 80}, "structure": {"cell": {"a": 6.719, "b": 6.762, "c": 6.888}, "sites": [["Ag", "2a", 0, 0, 0], ["Bi", "4l", 0, 0.5, 0.2529], ["Ru", "2d", 0, 0, 0.5], ["O", "4g", 0.3041, 0, 0], ["O", "4h", 0.2912, 0, 0.5], ["O", "8n", 0, 0.1844, 0.2838]], "relaxed_in": "r²SCAN", "before_relaxation": {"source": "a calculated one from the Alexandria database", "space_group": "P2/m", "cell": {"a": 4.865, "b": 7.038, "c": 4.887, "beta": 91.31}, "sites": [["Ag", "1a", 0, 0, 0], ["Bi", "2l", 0.5, 0.2508, 0.5], ["Ru", "1b", 0, 0.5, 0], ["O", "2m", 0.2988, 0, 0.3071], ["O", "2n", 0.2736, 0.5, 0.2897], ["O", "4o", 0.1883, 0.2892, 0.8257]]}}, "notes_on_the_results": {"notes": ["The crystal's relaxation began in space group P2/m with 12 atoms in the primitive cell, and ended within 0.03 Å of the higher symmetry of space group Cmmm.", "Through its 6 O, Ag shares edges with 2 Ru, and corners with 8 Bi. Through its 6 O, Bi shares edges with 2 Bi, and corners with 4 Ag and 4 Ru. Through its 6 O, Ru shares edges with 2 Ag, and corners with 8 Bi."]}, "run_times": {"relaxation_and_ground_state": ["The learned potential PET-MAD, first guess at the structure, which DFT may not use (12 atoms): 10 s on 4 vCPUs (AMD EPYC).", "r²SCAN single point, 2 runs (12 atoms): 12 s (60 k-points, spin-polarised) and 12 s (200 k-points, light settings) on 4 vCPUs (AMD EPYC).", "r²SCAN single point, 12 runs (spin-polarised, light settings): from 9 s (12 atoms, 200 k-points) to 21 s (24 atoms, 100 k-points) on 16 vCPUs (AMD EPYC), summing to 2.5 min.", "r²SCAN relaxation, 5 runs: from 24 s (12 atoms, 240 k-points, 10 steps) to 43 s (24 atoms, 128 k-points, spin-polarised, 6 steps) on 16 vCPUs (AMD EPYC), summing to 2.7 min.", "r²SCAN single point with band energies (24 atoms, 288 k-points, bands at 236 k-points, spin-polarised): 91 s on 16 vCPUs (AMD EPYC).", "r²SCAN single point with density of states (24 atoms, 54 k-points, 432-point k-mesh for the density of states, spin-polarised): 28 s on 16 vCPUs (AMD EPYC).", "r²SCAN+SOC single point with density of states (24 atoms, 54 k-points, 432-point k-mesh for the density of states): 2.3 min on 16 vCPUs (AMD EPYC).", "Together these used 2.6 vCPU-hours."]}}